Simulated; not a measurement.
{"formula": "BaSnO3", "space_group": "P2_1/c", "property": "electric field gradients and quadrupole couplings", "method": {"name": "r²SCAN", "program": "dft", "known_error": "In our tests on 74 crystals, 83 quadrupole couplings of various elements lay typically 10% from the measured ones, and within 25% four times in five, though small ones can be far off."}, "notes": ["The gradients are for atoms at rest. Vzz is the tensor's principal value of largest size. A coupling is the size of eQVzz/h, for the isotope's tabulated quadrupole moment Q (Stone, IAEA, INDC(NDS)-0833, 2021). A site's number counts its element's sites in the structure's order.", "Spin–orbit coupling is left out, which can move the gradients at and beside Sn. In our tests it moved some heavy elements' by next to nothing, and Bi's in Bi₂Se₃ by over half.", "The remaining notes are on the crystal's structure and ground state.", "The gap in r²SCAN is typically 20 to 30% too narrow, by our tests."], "caution": "Some of these results are doubtful; see the notes after them.", "values": {"sites": {"Ba": {"Vzz_1e21_V_per_m2": 8.35, "asymmetry": 0.91, "isotope": "137Ba", "quadrupole_coupling_size_MHz": 47.7, "highest_NQR_line_MHz": 26.9}, "Sn": {"Vzz_1e21_V_per_m2": -15.5, "asymmetry": 0.91}, "O1": {"Vzz_1e21_V_per_m2": 8.5, "asymmetry": 0.24, "Vzz_axis": "towards a neighbouring Sn", "isotope": "17O", "quadrupole_coupling_size_MHz": 5.26, "highest_NQR_line_MHz": 1.56}, "O2": {"Vzz_1e21_V_per_m2": -6.6, "asymmetry": 0.84, "Vzz_axis": "at 89° to its shortest bond (to Sn)", "isotope": "17O", "quadrupole_coupling_size_MHz": 4.09, "highest_NQR_line_MHz": 1.11}, "O3": {"Vzz_1e21_V_per_m2": -7.59, "asymmetry": 0.33, "Vzz_axis": "at 86° to its shortest bond (to Sn)", "isotope": "17O", "quadrupole_coupling_size_MHz": 4.7, "highest_NQR_line_MHz": 1.38}}}, "structure": {"cell": {"a": 7.076, "b": 5.537, "c": 7.797, "beta": 97.66}, "sites": [["Ba", "4e", 0.1207, 0.2304, 0.1743], ["Sn", "4e", 0.4173, 0.7428, 0.5722], ["O", "4e", 0.1456, 0.6876, 0.0939], ["O", "4e", 0.3254, 0.0788, 0.9463], ["O", "4e", 0.4466, 0.5674, 0.8327]], "relaxed_in": "r²SCAN", "starting_structure": "a calculated one from the Alexandria database"}, "ground_state": {"method": "r²SCAN", "program": "dft", "energy_above_hull_meV_per_atom": 118, "magnetic_order": "none"}, "notes_on_the_results": {"notes": ["By Löwdin's projections, O1's p orbital along the axis of Vzz holds 1.53 electrons, and the two across it 1.75 each on average; O2's p orbital along the axis of Vzz holds 1.79 electrons, and the two across it 1.62 each on average; O3's p orbital along the axis of Vzz holds 1.81 electrons, and the two across it 1.62 each on average. These counts move charge from anions to cations, so they compare only between sites with like neighbours, and to about 0.03 electron. In our tests such counts followed large changes of a gradient, but not always those of about 10%.", "Where the asymmetry is near 1, Vzz's sign and axis say little.", "The remaining notes are on the crystal's structure and ground state.", "The crystal lies 118 meV per atom above another structure of this formula, a measured one (COD 1538370) in space group Pm-3m."]}, "run_times": {"this_property": ["r²SCAN single point with electric field gradients (20 atoms, 144 k-points): 10 s on 16 vCPUs (AMD EPYC).", "r²SCAN single point (20 atoms, 144 k-points): 12 s on 16 vCPUs (AMD EPYC).", "Together these used 5.9 vCPU-minutes."]}}